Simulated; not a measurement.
{"property": "core-level binding energies and their shifts (XPS)", "surface": "TiN(111), with a full layer of NH in the places of the next N", "species": "What this step leaves on the surface.", "step": "First ligand exchange, on TiN(111), with a full layer of NH in the places of the next N: MgCp₂ binds at N–H and loses Cp as CpH", "equation": "N–H* + MgCp₂ → N–Mg(C₅H₅)* + CpH", "notation": "A star marks what is bound to the surface. Cp is cyclopentadienyl.", "molecules": ["MgCp₂, bis(cyclopentadienyl)magnesium", "CpH, cyclopentadiene"], "structure_from": "r²SCAN+rVV10 in our DFT code relaxed it, after a search with a learned potential. In that functional the step's energy is -0.66 eV, where a negative one is downhill. That doesn't show that the step occurs, and the product may have lower forms.", "series": ["Core levels after a step on several surfaces: MgCp₂ binds at X–H and loses Cp as CpH, changing the surface"], "slab": "The slab was cut from the bulk crystal, with 7 atomic layers, of which 4 are Ti. The lowest 3 are held at the bulk's places. A held layer of O covers its back. Here its cell has 48 Ti, 48 N, 12 O, 16 H, Mg and 5 C in all, on 0.93 nm², which makes 1.08 of the added species per nm². The full, ordered layer is an idealised ending.", "definition": "A binding energy is the energy that takes one electron out of that atom's core shell, with the other electrons relaxed and the nuclei held, as in the main line of an X-ray photoelectron spectrum (XPS). It counts from the Fermi level. For a shift from a gas, the clean face's work function is added. A shift is this line less the other, so that a positive one is a higher binding energy. Its initial-state part is the change in the depth of the shell's Kohn–Sham level without a hole, and its final-state part is the rest, which is negative where the hole is better screened. Satellites, multiplets and vibrations are left out.", "method": "Plane-wave PAW DFT in VASP 6.6.1, in r²SCAN, RPBE and PBEsol, all on that one structure, with a cutoff of 450 eV, real-space projectors, Gaussian smearing of 0.15 eV, a shifted 3×3 mesh, and the Coulomb kernel cut off across the vacuum. The PAW files are Ti_sv, N_GW, O, H, Mg_GW and C. Each energy is the difference of two self-consistent total energies, with and without the hole (ΔSCF). The hole is spherical and has no spin, and the rest of the core is frozen. The runs have no spin. The electron goes to the Fermi level. Our own classical correction, for a charge and its mirror image with the calculated dipole, takes out the repulsion of the hole's periodic images. Charges are Bader's, from critic2, and count the hole's own. They're only a rough guide to a shift, since a hole makes its atom's basin swell, and the border between two atoms of one element moves easily. So a species' gain of Bader electrons overstates what the hole draws from the slab, most of all where its atom is bonded to the surface. A bond here is a distance within about 0.4 Å of the sum of two covalent radii.", "scale": "The calculation gives only differences, so each functional is made to match one measured line of each element, which no shift depends on: Mg 2p3/2 at 49.5 eV from the Fermi level in magnesium (as given by the X-Ray Data Booklet); C 1s at 290.84 eV in CH4 gas (as given by Wang and Chong, 2025); N 1s at 405.52 eV in NH3 gas (as given by Jana and Herbert, 2023); Ti 2p3/2 at 453.8 eV from the Fermi level in titanium (as given by the X-Ray Data Booklet).", "known_errors": "Our lab check was on faces of metals, clean and with atoms or small molecules. r²SCAN missed 19 measured shifts of the substrate's own top atoms by 0.07 eV on average, or 20% of their mean size (RPBE by 0.06 eV and PBEsol by 0.06 eV), and by 0.1 at most, and had the right sign in 15 of the 15 of 0.2 eV or more. It missed 34 binding energies by 0.20 eV on average, or 0.05% (RPBE by 0.26 eV and PBEsol by 0.27 eV), and by 0.7 at most. In a change of those from one species or surface to another it missed by 0.29 eV, or 23% of the changes' mean size. That met our own marks. It had no case like this one, with such a species on this sort of substrate, so these values' errors may be larger. The scale of Mg and Ti is set in a metallic crystal, and carries over to other materials less well. On such scales r²SCAN's binding energies of gases were off from measurements by -0.1 to +0.1 eV for Sn, -1.2 to -0.3 eV for Ti, -1.1 to -0.3 eV for Cr, +0.3 to +0.4 eV for Fe and +0.2 to +0.9 eV for Co (at most 0.3%), and no other element was tested. A distance between such a line and another element's has that error too, and shifts between like compounds should be surer. On the molecules by which we chose the PAW files, r²SCAN's shifts differed on average from those of all-electron PySCF, whose whole core relaxes, by 0.29 eV for Mg (12%; 4 molecules; 0.07 eV in the final-state part alone), 0.05 eV for C (1%; 10 molecules; 0.03 eV in the final-state part alone), 0.04 eV for N (1%; 8 molecules; 0.02 eV in the final-state part alone) and 0.09 eV for Ti (3%; 3 molecules; 0.10 eV in the final-state part alone). In tests on Al, Cu or Ru, a line moved by 0.02 eV on average and 0.07 at most with the holes twice as far apart, at the same coverage (6 holes, in PBEsol); by 0.01 eV on average and 0.02 at most with a finer k-mesh (6 holes, in PBEsol); by 0.04 eV on average and 0.14 at most with a cutoff of 600 eV and exact projectors (6 holes, in r²SCAN). At the top of a tall species the holes' distance moved one by 0.11 eV. No thicker slab of a metal was tested. No shift of a surface species from a free molecule was checked against measurements, and such a one also has the error of the face's vacuum level. The lines are for this coverage, and include the field of the species in the other cells. In three PBEsol tests outside metals, a quarter of the coverage moved a line by 0.14 to 0.37 eV, or 14 to 27% of the species' change to the vacuum level. A line also depends on its structure: bonds 0.02 Å shorter moved one molecule's Hf 4f by 0.22 eV.", "substrate": {"about": "Its own lines are of a hole in a supercell of 128 atoms of the bulk crystal, at the slab's calculated lattice. The scales' crystals have lattices of their own, so even a pure metal's line can differ a little from the one that sets its scale.", "binding_energy_eV": {"Ti 2p3/2": {"r²SCAN": 454.73, "RPBE": 454.75, "PBEsol": 454.76}, "N 1s": {"r²SCAN": 397.22, "RPBE": 397.22, "PBEsol": 397.43}}, "clean_face's_work_function_eV": {"r²SCAN": 2.43, "RPBE": 2.39, "PBEsol": 2.54}, "work_function_with_the_species_in_r²SCAN_eV": 3.52}, "lines": [{"line": "Mg 2p3/2", "atom": "Mg1", "which_is": "Mg in C5H5Mg, bonded to 5 C, and to 3 N of the surface", "atoms_like_it_with_itself": 1, "bond_lengths_ang": {"C": [2.37, 2.37, 2.39, 2.4, 2.41], "surface N": [2.07, 2.17, 2.18]}, "height_over_the_clean_face's_outermost_heavy_atom_ang": 1.3, "binding_energy_eV": {"r²SCAN": 50.5, "RPBE": 50.39, "PBEsol": 50.2}, "shifts": [{"from": "free MgCp2's Mg bonded to 10 C", "eV": {"r²SCAN": -3.73, "RPBE": -3.75, "PBEsol": -3.76}, "initial-state_part_in_r²SCAN_eV": -1.84, "final-state_part_in_r²SCAN_eV": -1.89}], "in_r²SCAN": {"bader_charge_without_and_with_the_hole_e": [1.65, 2.14], "species'_gain_of_bader_electrons_with_the_hole": 0.42, "correction_for_the_hole's_images_already_included_eV": -0.07}}, {"line": "C 1s", "atom": "C2", "which_is": "C in C5H5Mg, bonded to H, 2 C and Mg", "atoms_like_it_with_itself": 5, "bond_lengths_ang": {"H": [1.08], "C": [1.42, 1.42], "Mg": [2.41]}, "height_over_the_clean_face's_outermost_heavy_atom_ang": 3.3, "doubt": "With a hole in every cell the work function is under 2 eV, so the species probably draws too many electrons. In one such test, putting the holes twice as far apart cut those by 30%, and the line by 0.11 eV.", "binding_energy_eV": {"r²SCAN": 285.13, "RPBE": 285.04, "PBEsol": 285.11}, "shifts": [{"from": "free MgCp2's C bonded to H, 2 C and Mg", "eV": {"r²SCAN": -2.41, "RPBE": -2.47, "PBEsol": -2.43}, "initial-state_part_in_r²SCAN_eV": -1.06, "final-state_part_in_r²SCAN_eV": -1.35}], "in_r²SCAN": {"bader_charge_without_and_with_the_hole_e": [-0.18, -1.29], "species'_gain_of_bader_electrons_with_the_hole": 0.45, "range_of_the_like_atoms'_initial-state_shifts_from_this_one_eV": [-0.03, 0.03], "correction_for_the_hole's_images_already_included_eV": -0.18}}, {"line": "N 1s", "atom": "N3", "which_is": "surface N bonded to H and 3 Ti, and to Mg of the species", "atoms_like_it_with_itself": 2, "bond_lengths_ang": {"H": [1.02], "Ti": [2.07, 2.07, 2.12], "species Mg": [2.17]}, "height_over_the_clean_face's_outermost_heavy_atom_ang": 0.1, "binding_energy_eV": {"r²SCAN": 396.89, "RPBE": 396.83, "PBEsol": 396.99}, "shifts": [{"from": "the substrate's own line", "eV": {"r²SCAN": -0.33, "RPBE": -0.39, "PBEsol": -0.44}, "initial-state_part_in_r²SCAN_eV": -0.92, "final-state_part_in_r²SCAN_eV": 0.59}], "in_r²SCAN": {"bader_charge_without_and_with_the_hole_e": [-1.62, -1.44], "correction_for_the_hole's_images_already_included_eV": -0.01}}, {"line": "N 1s", "atom": "N4", "which_is": "surface N bonded to 3 Ti, and to Mg of the species", "atoms_like_it_with_itself": 1, "bond_lengths_ang": {"Ti": [1.92, 1.98, 1.99], "species Mg": [2.07]}, "height_over_the_clean_face's_outermost_heavy_atom_ang": 0.0, "binding_energy_eV": {"r²SCAN": 395.74, "RPBE": 395.73, "PBEsol": 395.95}, "shifts": [{"from": "the substrate's own line", "eV": {"r²SCAN": -1.48, "RPBE": -1.48, "PBEsol": -1.48}, "initial-state_part_in_r²SCAN_eV": -1.47, "final-state_part_in_r²SCAN_eV": -0.01}], "in_r²SCAN": {"bader_charge_without_and_with_the_hole_e": [-1.57, -1.37], "correction_for_the_hole's_images_already_included_eV": 0.0}}], "agreement_of_the_functionals": {"shifts_whose_sign_they_agree_on": 4, "shifts_whose_sign_they_disagree_on": 0, "their_mean_span": "0.05 eV, or 3% of the shifts' mean size"}, "clean_face's_top_atoms'_binding_energies_in_r²SCAN_eV": ["N bonded to H and 3 Ti, 0.0 Å deep: 396.56", "N bonded to 6 Ti, 2.3 Å deep: 397.12"], "structure": {"about": "In Å, with z along the outward normal. The atoms with lines are numbered, and the rest of the species and the slab's nearest atoms follow.", "cell_ang": [[10.347, 0.0, 0.0], [-5.174, 8.961, 0.0], [0.0, 0.0, 23.0]], "atoms": ["Mg1 0.00 0.00 0.00", "C2 -0.88 0.96 2.02", "N3 -1.76 0.13 -1.27", "N4 0.78 -1.33 -1.37", "C 1.08 -0.23 2.10", "C 0.01 -1.15 2.07", "C -1.20 -0.42 2.03", "C 0.53 1.08 2.07", "H 2.13 -0.47 2.15", "H 0.10 -2.23 2.09", "H -2.20 -0.84 2.02", "H -1.59 1.78 2.02", "H 1.09 2.00 2.12", "H -2.28 0.18 -0.39", "Ti 1.62 -2.78 -2.30", "Ti 1.66 0.12 -2.40", "Ti -0.92 -1.38 -2.40", "Ti -0.94 1.65 -2.41", "Ti -3.53 0.14 -2.44", "N 0.78 1.60 -1.26", "H 0.99 2.08 -0.39", "H -1.79 3.12 -0.31", "H 3.36 0.14 -0.32", "N -0.08 0.15 -3.64", "N -0.07 -2.85 -3.63", "N 2.51 -1.35 -3.63", "N -2.65 -1.35 -3.64", "N -2.66 1.64 -3.64", "N -1.81 -2.85 -1.33", "N -1.80 3.13 -1.32", "N 3.39 0.15 -1.33", "N -4.38 -1.35 -1.33", "N -4.37 1.63 -1.33", "N 0.78 -4.34 -1.32", "N 3.38 -2.84 -1.33", "H -1.79 -2.83 -0.32", "H -4.39 -1.35 -0.32"]}, "run_times": ["the ground state of a slab in VASP, in PBEsol and then RPBE and then r²SCAN (130 atoms): 3,447 s on 16 vCPUs (AMD EPYC).", "a core hole of a slab in VASP, in PBEsol and then RPBE and then r²SCAN, 4 runs (130 atoms): 2,335 to 3,757 s each on 16 vCPUs (AMD EPYC, Intel Xeon)."]}